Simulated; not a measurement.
{"formula": "La4RuZn2", "space_group": "C2/m", "property": "electric field gradients and quadrupole couplings", "method": {"name": "r²SCAN", "program": "dft", "known_error": "In our tests on 74 crystals, 83 quadrupole couplings of various elements lay typically 10% from the measured ones, and within 25% four times in five, though small ones can be far off."}, "notes": ["The gradients are for atoms at rest. Vzz is the tensor's principal value of largest size. A coupling is the size of eQVzz/h, for the isotope's tabulated quadrupole moment Q (Stone, IAEA, INDC(NDS)-0833, 2021). A site's number counts its element's sites in the structure's order."], "caution": "Some of these results are doubtful; see the notes after them.", "structure": {"cell": {"a": 11.04, "b": 4.861, "c": 8.662, "beta": 122.63}, "sites": [["La", "4i", 0.0802, 0, 0.353], ["La", "4i", 0.3205, 0, 0.9338], ["Ru", "2a", 0, 0, 0], ["Zn", "4i", 0.3733, 0, 0.3418]], "relaxed_in": "r²SCAN", "starting_structure": "a calculated one from the Alexandria database"}, "values": {"sites": {"La1": {"Vzz_1e21_V_per_m2": -5.97, "asymmetry": 0.65, "Vzz_axis": "along b", "isotope": "139La", "quadrupole_coupling_size_MHz": 29.8, "highest_NQR_line_MHz": 6.09}, "La2": {"Vzz_1e21_V_per_m2": 11.0, "asymmetry": 0.26, "Vzz_axis": "at 57° to its shortest bond (to Ru)", "isotope": "139La", "quadrupole_coupling_size_MHz": 54.6, "highest_NQR_line_MHz": 11.6}, "Ru": {"Vzz_1e21_V_per_m2": 13.2, "asymmetry": 0.71, "isotope": "101Ru", "quadrupole_coupling_size_MHz": 147, "highest_NQR_line_MHz": 40.9}, "Zn": {"Vzz_1e21_V_per_m2": 3.03, "asymmetry": 0.48, "isotope": "67Zn", "quadrupole_coupling_size_MHz": 8.92, "highest_NQR_line_MHz": 2.57}}}, "ground_state": {"method": "r²SCAN", "program": "dft", "energy_above_hull_meV_per_atom": 50, "magnetic_order": "none"}, "notes_on_the_results": {"notes": ["At Ru and Zn, a coarser mesh of k-points may change the gradient by up to a quarter, or by 0.04 × 10²¹ V/m² where it is small."]}, "run_times": {"this_property": ["r²SCAN single point with electric field gradients, 2 runs (7 atoms): 18 s (1,080 k-points) and 30 s (2,304 k-points) on 16 vCPUs (AMD EPYC)."]}}